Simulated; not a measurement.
{"material": "amorphous SiO₂/largely crystalline HfO₂ with an oxide layer of 75% Th and 25% Ge", "family": "dipole layers between amorphous silica and largely crystalline hafnia", "design": {"dopant": "Ge", "codopant": "Th", "share": 75}, "added_cations_1e14_per_cm2": {"Ge": 1.81, "Th": 5.44}, "method": "Learned potentials made this structure. NEP89 quenched the two films, and PET-MAD relaxed them, and then, with every mass set to 25 u, melted the middle of the stack at 5000 K, held it at 3200 K for 4.5 ps, cooled it to 1400 K in 9 ps and then to 100 K, and relaxed it. r²SCAN at 500 eV (PAW, Γ point, dipole correction) then relaxed it for up to 12 steps, towards 0.12 eV/Å. Atoms tagged 0 stayed where the potentials put them, and those tagged 2 moved as one body. The undoped stacks' and crystalline oxides' values were calculated beforehand in the DFT code, with the same PAW files. A threshold shift is the vacuum step of a blank, which is the same stack with a layer of HfO₂, less this stack's.", "check_against_measurements": "This method missed its check: for six elements, differences between mean shifts were 0.32 V off, where 0.25 was allowed and predicting no change gives 0.44. That supports a large change's direction, and not its size. The other quantities are unchecked. No measured shift was compared for Ge. No measured shift was compared for Th.", "limits": "There is no silicon channel, gate metal or fixed charge, and the layer was put at the interface by hand. The potentials have no explicit long-range electrostatics. PET-MAD's energies favour large dipoles more than r²SCAN's do, so it probably exaggerates differences between layers. The slab's free faces can set its gap. The melt's height is fixed by an assumed volume for each oxide, which the added thickness mostly repeats.", "note": "This is one small glass. Its step scatters from glass to glass by 0.6 to 1.2 V, depending on the layer, so only the mean of many is a prediction. A state's shares are as the DFT code divides it among the atoms, and another division would give other shares.", "zero_of_the_shifts": "The blank only adds HfO₂ to HfO₂, which should shift nothing, yet its vacuum step lies 0.26 ± 0.05 V from that of the stack with no layer, for an unknown cause. So the zero of these shifts is unsure by about that much, and those from the blank were mostly more negative than the measured ones.", "threshold_shift_of_all_cells_V": {"mean": -0.305, "standard_error": 0.062, "cells": 126, "mean_from_the_stack_with_no_layer": -0.036}, "r2SCAN": {"vacuum_step_hafnia_less_silica_eV": -1.466, "slab_gap_eV": 3.792, "highest_filled_state_shares": {"O": 0.94, "Si": 0.03, "Hf": 0.0, "Th": 0.03, "Ge": 0.0}, "lowest_empty_state_shares": {"O": 0.48, "Si": 0.01, "Hf": 0.35, "Th": 0.02, "Ge": 0.14}, "threshold_shift_V": -0.152, "largest_force_left_eV_per_angstrom": 0.606, "dopants": {"Ge": {"effective_coordination_number": 4.35, "oxygen_bond_angstrom": 1.791, "share_of_its_oxygens_on_Si": 0.33, "share_of_its_oxygens_on_Hf": 0.67}, "Th": {"effective_coordination_number": 5.63, "oxygen_bond_angstrom": 2.338, "share_of_its_oxygens_on_Si": 0.46, "share_of_its_oxygens_on_Hf": 0.46}}, "Si_O_Si_bridges": 39, "oxygens_on_one_Si": 18, "O_O_bonds": 0}, "structure_from_the_learned_potentials": {"cell_angstrom": [10.5, 10.5, 30.0], "elements": "O O O O Si O Si O O O O O Si O O Si Si Si O Si Si O O O Si O Si O O Si O O O Si O O O O O Si Si O O Si O O O O O Si Si O O O O O O Si Si O Si O O O Si Si O O Si O O Si O O Hf Hf O O O O O O O O O Hf Hf O Hf O Hf Hf Hf Hf O O Hf O Hf O O O O O O O O Hf Hf O Hf Hf Hf O O O Hf O O O O O O Hf O Hf O O O O O O Hf Hf O O O Hf O O O O Hf Hf Th Th O O Th O Ge O O Ge O Th O O Th O O O Th O O O O O", "tags": "101100001101111010111001000011101101111100010001011101000000111001010010112112121122211212111222212212111212222211222221211211111212212111122212111111111111111111111111", "positions_angstrom": [[4.684, 8.585, 9.866], [8.443, 6.073, 7.975], [3.954, 4.885, 13.198], [5.611, 9.573, 12.17], [9.724, 2.888, 8.456], [2.887, 0.908, 8.161], [4.263, 3.494, 7.128], [10.034, 6.24, 5.965], [0.536, 9.562, 10.275], [2.304, 7.847, 10.236], [4.219, 4.968, 6.462], [10.004, 6.623, 10.406], [3.511, 1.758, 9.415], [4.079, 6.058, 10.766], [2.492, 4.043, 19.852], [7.697, 0.242, 5.986], [1.942, 1.203, 11.912], [8.454, 5.959, 6.342], [7.04, 1.4, 11.681], [0.315, 5.748, 14.582], [4.346, 6.19, 12.362], [3.634, 6.554, 8.323], [2.22, 6.694, 6.159], [2.49, 10.115, 11.849], [1.938, 1.7, 7.074], [7.77, 4.581, 5.751], [6.352, 8.117, 6.245], [4.83, 7.526, 6.101], [7.84, 5.289, 10.578], [5.328, 9.891, 10.629], [6.336, 3.773, 12.171], [3.028, 2.708, 6.372], [8.907, 8.855, 9.2], [9.044, 5.609, 9.492], [8.655, 2.882, 7.269], [9.26, 1.89, 9.633], [3.657, 7.518, 12.961], [10.322, 4.324, 15.123], [2.374, 1.985, 10.553], [7.148, 5.164, 12.085], [7.491, 9.409, 8.629], [9.236, 10.458, 5.542], [0.541, 7.594, 8.06], [1.657, 8.874, 11.267], [6.641, 9.567, 5.513], [3.904, 3.24, 8.721], [10.012, 4.357, 9.091], [6.847, 9.938, 9.983], [6.643, 8.289, 7.828], [3.741, 7.268, 9.766], [6.691, 2.354, 12.9], [8.875, 5.347, 17.451], [7.672, 0.173, 7.62], [2.33, 1.911, 18.282], [0.144, 10.117, 7.827], [0.609, 8.67, 5.658], [5.844, 3.1, 6.957], [0.024, 8.908, 8.908], [0.727, 7.261, 6.459], [7.322, 1.73, 5.434], [10.028, 7.03, 12.022], [5.42, 1.958, 13.864], [0.734, 8.151, 12.368], [1.306, 0.767, 5.902], [0.179, 10.134, 6.197], [1.636, 2.757, 19.455], [0.671, 2.4, 7.875], [8.033, 5.248, 13.41], [3.73, 6.478, 6.726], [7.495, 7.1, 5.699], [4.624, 0.781, 10.114], [7.357, 3.101, 6.34], [7.473, 8.954, 20.745], [3.542, 5.241, 17.187], [7.466, 7.194, 24.138], [6.358, 3.856, 20.352], [7.754, 0.455, 19.132], [8.614, 1.945, 24.566], [7.86, 8.942, 15.53], [8.94, 3.696, 22.753], [1.128, 10.14, 15.153], [4.937, 8.824, 20.85], [3.364, 5.441, 24.564], [0.966, 3.692, 22.56], [0.927, 8.944, 24.519], [6.128, 0.114, 20.318], [3.756, 5.337, 19.185], [8.615, 8.943, 24.566], [9.153, 1.815, 18.406], [6.215, 3.697, 22.554], [5.575, 6.13, 16.873], [1.997, 0.644, 16.753], [0.896, 7.274, 20.451], [7.466, 3.694, 24.14], [3.37, 8.948, 24.563], [6.174, 8.946, 24.508], [4.806, 8.947, 23.033], [10.239, 0.414, 19.553], [10.058, 8.945, 23.044], [3.369, 1.945, 24.562], [5.015, 5.492, 20.896], [3.685, 3.694, 22.745], [0.128, 1.27, 16.99], [7.234, 6.514, 15.823], [10.026, 7.238, 18.976], [3.69, 7.195, 22.753], [4.146, 9.9, 14.581], [4.805, 1.946, 23.033], [7.469, 0.193, 24.14], [0.925, 1.946, 24.521], [10.057, 1.946, 23.045], [2.219, 3.693, 24.143], [8.929, 9.168, 19.332], [3.293, 1.826, 15.665], [8.938, 7.198, 22.748], [6.169, 5.445, 24.51], [2.219, 7.194, 24.144], [6.216, 7.193, 22.552], [0.968, 7.197, 22.559], [10.47, 5.548, 20.9], [3.689, 0.197, 22.746], [8.113, 3.256, 19.496], [7.635, 5.6, 20.432], [2.224, 0.194, 24.145], [4.501, 7.245, 15.683], [8.771, 7.442, 16.821], [1.602, 1.77, 20.767], [5.518, 2.018, 20.764], [9.454, 9.347, 17.369], [0.922, 5.449, 24.512], [6.018, 6.387, 12.339], [8.612, 5.447, 24.563], [4.803, 5.444, 23.035], [6.412, 7.274, 20.308], [6.173, 1.947, 24.507], [2.703, 9.306, 17.277], [2.156, 9.347, 20.236], [9.27, 5.019, 19.355], [10.295, 8.973, 20.973], [8.942, 0.194, 22.754], [0.968, 0.194, 22.564], [6.217, 0.194, 22.553], [3.708, 8.833, 18.988], [10.053, 5.448, 23.039], [8.085, 4.133, 15.414], [8.949, 0.482, 11.265], [2.588, 6.955, 19.511], [8.608, 7.715, 12.325], [9.295, 0.241, 15.352], [2.815, 1.821, 13.127], [1.053, 0.098, 20.696], [4.987, 7.186, 18.685], [5.626, 4.55, 18.62], [3.983, 1.049, 14.194], [8.273, 2.074, 16.651], [2.662, 8.215, 14.889], [0.373, 1.212, 12.192], [4.891, 10.366, 18.817], [6.921, 8.398, 13.613], [5.619, 4.439, 15.719], [0.099, 3.276, 19.053], [0.055, 5.84, 12.964], [3.477, 4.196, 15.193], [1.924, 5.932, 14.856], [8.46, 10.153, 13.337], [10.164, 7.033, 15.367], [7.958, 2.397, 13.922], [7.518, 7.729, 18.517]]}, "structure_after_r2SCAN": {"cell_angstrom": [10.5, 10.5, 30.0], "elements": "O O O O Si O Si O O O O O Si O O Si Si Si O Si Si O O O Si O Si O O Si O O O Si O O O O O Si Si O O Si O O O O O Si Si O O O O O O Si Si O Si O O O Si Si O O Si O O Si O O Hf Hf O O O O O O O O O Hf Hf O Hf O Hf Hf Hf Hf O O Hf O Hf O O O O O O O O Hf Hf O Hf Hf Hf O O O Hf O O O O O O Hf O Hf O O O O O O Hf Hf O O O Hf O O O O Hf Hf Th Th O O Th O Ge O O Ge O Th O O Th O O O Th O O O O O", "tags": "101100001101111010111001000011101101111100010001011101000000111001010010112112121122211212111222212212111212222211222221211211111212212111122212111111111111111111111111", "positions_angstrom": [[4.585, 8.677, 9.764], [8.443, 6.073, 7.975], [4.122, 4.775, 13.067], [5.576, 9.566, 12.102], [9.724, 2.888, 8.456], [2.887, 0.908, 8.161], [4.263, 3.494, 7.128], [10.034, 6.24, 5.965], [0.671, 9.565, 10.202], [2.336, 7.657, 10.397], [4.219, 4.968, 6.462], [9.982, 6.639, 10.415], [3.491, 1.766, 9.423], [4.382, 6.117, 10.721], [3.174, 4.072, 19.69], [7.697, 0.242, 5.986], [2.021, 1.1, 11.975], [8.454, 5.959, 6.342], [7.036, 1.354, 11.616], [0.763, 5.737, 14.432], [4.533, 6.134, 12.335], [3.634, 6.554, 8.323], [2.22, 6.694, 6.159], [2.572, 10.027, 11.83], [1.938, 1.7, 7.074], [7.77, 4.581, 5.751], [6.352, 8.117, 6.245], [4.83, 7.526, 6.101], [7.802, 5.315, 10.481], [5.3, 9.915, 10.579], [6.462, 3.769, 12.135], [3.028, 2.708, 6.372], [8.917, 8.894, 9.243], [9.057, 5.62, 9.475], [8.655, 2.882, 7.269], [9.277, 1.904, 9.641], [3.826, 7.428, 12.985], [10.647, 4.354, 14.943], [2.366, 1.918, 10.601], [7.315, 5.138, 12.041], [7.491, 9.409, 8.629], [9.236, 10.458, 5.542], [0.541, 7.594, 8.06], [1.677, 8.818, 11.268], [6.641, 9.567, 5.513], [3.904, 3.24, 8.721], [10.012, 4.357, 9.091], [6.833, 9.925, 9.966], [6.643, 8.289, 7.828], [3.783, 7.265, 9.768], [6.803, 2.345, 12.825], [9.4, 5.526, 17.201], [7.672, 0.173, 7.62], [2.85, 1.835, 18.334], [0.144, 10.117, 7.827], [0.609, 8.67, 5.658], [5.844, 3.1, 6.957], [0.024, 8.908, 8.908], [0.727, 7.261, 6.459], [7.322, 1.73, 5.434], [10.052, 7.002, 12.053], [5.525, 2.039, 13.836], [0.611, 8.277, 12.334], [1.306, 0.767, 5.902], [0.179, 10.134, 6.197], [2.136, 2.929, 19.277], [0.671, 2.4, 7.875], [8.429, 5.017, 13.167], [3.73, 6.478, 6.726], [7.495, 7.1, 5.699], [4.647, 0.831, 10.087], [7.357, 3.101, 6.34], [8.258, 9.091, 20.442], [4.078, 5.368, 17.028], [8.331, 7.388, 23.878], [7.119, 4.007, 20.074], [8.607, 0.628, 18.984], [9.478, 2.139, 24.306], [8.173, 9.024, 15.4], [9.805, 3.89, 22.493], [1.672, 10.023, 15.101], [5.725, 8.991, 20.612], [4.228, 5.635, 24.304], [1.831, 3.886, 22.3], [1.792, 9.138, 24.259], [6.914, 0.264, 20.054], [4.415, 5.418, 19.025], [9.48, 9.137, 24.306], [9.825, 1.967, 18.055], [7.079, 3.891, 22.293], [6.052, 6.183, 16.607], [2.295, 0.582, 16.801], [1.628, 7.454, 20.216], [8.331, 3.889, 23.88], [4.234, 9.142, 24.302], [7.038, 9.14, 24.247], [5.67, 9.141, 22.773], [11.228, 0.321, 18.762], [10.922, 9.139, 22.784], [4.233, 2.139, 24.302], [5.773, 5.649, 20.644], [4.55, 3.889, 22.485], [0.602, 1.563, 16.474], [7.709, 6.514, 15.535], [10.781, 7.416, 18.737], [4.554, 7.389, 22.493], [4.62, 9.826, 14.517], [5.67, 2.141, 22.772], [8.334, 0.387, 23.879], [1.789, 2.14, 24.261], [10.922, 2.14, 22.785], [3.084, 3.887, 23.883], [9.676, 9.272, 18.961], [3.607, 1.681, 15.686], [9.803, 7.392, 22.488], [7.034, 5.64, 24.25], [3.084, 7.389, 23.884], [7.08, 7.387, 22.291], [1.833, 7.392, 22.299], [11.235, 5.725, 20.619], [4.554, 0.392, 22.486], [8.848, 3.433, 19.204], [8.363, 5.76, 20.151], [3.088, 0.388, 23.884], [5.151, 7.461, 15.449], [9.221, 7.547, 16.46], [1.509, 2.034, 20.577], [6.303, 2.166, 20.531], [10.036, 9.428, 16.952], [1.786, 5.643, 24.251], [6.198, 6.316, 12.491], [9.476, 5.642, 24.302], [5.667, 5.638, 22.775], [7.16, 7.424, 20.034], [7.038, 2.142, 24.246], [3.238, 9.261, 17.216], [2.975, 9.607, 20.07], [9.982, 5.224, 19.041], [11.045, 9.256, 20.681], [9.806, 0.389, 22.493], [1.832, 0.388, 22.304], [7.081, 0.388, 22.293], [4.467, 8.976, 18.811], [10.918, 5.642, 22.778], [8.451, 4.113, 15.214], [8.982, 0.461, 11.222], [3.337, 7.082, 19.386], [8.613, 7.54, 12.486], [9.687, 0.271, 15.012], [2.976, 1.689, 13.155], [1.671, 0.227, 20.348], [5.686, 7.283, 18.445], [6.248, 4.612, 18.376], [4.208, 0.942, 14.166], [8.686, 2.059, 16.462], [2.997, 8.166, 14.976], [0.458, 1.059, 12.371], [5.723, 10.448, 18.528], [6.839, 8.454, 13.687], [6.035, 4.483, 15.457], [0.782, 3.564, 18.576], [0.43, 5.875, 12.837], [3.886, 4.044, 15.077], [2.352, 5.785, 14.813], [8.498, 10.142, 13.2], [10.759, 7.128, 15.172], [8.12, 2.32, 13.795], [8.229, 7.861, 18.266]]}, "run_times": ["melt and quench of 2 cells with the learned potential PET-MAD, 64 runs (168 atoms): 3,576 to 6,918 s each on 4 vCPUs (AMD EPYC, Intel Xeon).", "r²SCAN relaxation, 127 runs (168 atoms): 183 to 1,219 s each on 16 vCPUs (AMD EPYC, Intel Xeon).", "HSE06 single point, 4 runs (168 atoms): 518 to 1,259 s each on 16 vCPUs (AMD EPYC, Intel Xeon)."]}